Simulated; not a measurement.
{"formula": "Sr2CoFeO6", "space_group": "Cmmm", "property": "band gap", "method": {"name": "HSE06, without phonons or spin–orbit coupling", "program": "dft", "known_error": "In our tests HSE06 and r²SCAN disagreed on which magnets are half-metals, as on Co₂MnSi and Co₂FeSi, and we have no test of one spin's gap against measurement."}, "notes": ["HSE06 exaggerates a metal's splitting of the spins, and can make a half-metal of one that really has no such gap, or no moments.", "The calculation keeps the crystal's symmetry, so it could miss a gap that needs orbitals or charges to order, or atoms to pair.", "The remaining notes are on the crystal's structure and ground state.", "r²SCAN+U can choose the wrong magnetic order, or give one to a crystal that really has none.", "With a U, an order of the d orbitals can distort a crystal far more than it really does."], "caution": "The crystal's structure or ground state is in some doubt; see the notes after the results.", "values": {"band_gap_eV": 0.0, "gap_of_one_spin_eV": 1.23, "sizes_of_the_largest_moments_within_atomic_spheres_μB": {"Fe": 3.32, "Co": 2.65, "O": 0.15}}, "structure": {"cell": {"a": 7.562, "b": 7.758, "c": 3.882}, "sites": [["Sr", "4e", 0.25, 0.25, 0], ["Co", "2c", 0.5, 0, 0.5], ["Fe", "2d", 0, 0, 0.5], ["O", "2a", 0, 0, 0], ["O", "2b", 0.5, 0, 0], ["O", "4h", 0.26, 0, 0.5], ["O", "4j", 0, 0.2387, 0.5]], "relaxed_in": "r²SCAN+U (U = 2.3 eV on Co and 2.5 eV on Fe)", "starting_structure": "a calculated one from the Materials Project"}, "ground_state": {"method": "r²SCAN+U", "program": "dft", "energy_above_hull_meV_per_atom": 39, "band_gap_eV": 0.0, "magnetic_order": "ferromagnetic"}, "notes_on_the_results": {"notes": ["It is a half-metal in HSE06: the minority spin has a gap of 1.23 eV, with the Fermi level about 0.4 eV above the gap's lower edge.", "In r²SCAN+U it isn't a half-metal.", "The remaining notes are on the crystal's structure and ground state.", "The crystal's relaxation began in space group P4/mmm with 10 atoms in the primitive cell, and didn't keep that symmetry.", "Another structure of this formula, one from the Materials Project in space group I4/mmm, lies 7 meV per atom below the crystal.", "The crystal comes out as a metal with its U, which suits insulators: a U favours moments, and an order of charges or orbitals that would open a gap can be missed."]}, "run_times": {"this_property": ["HSE06 single point with band energies, 2 runs (10 atoms, 128 k-points, bands at 5 k-points, spin-polarised): 42 s each on 16 vCPUs (AMD EPYC).", "PBEsol+U single point, 2 runs (10 atoms, 36 k-points, spin-polarised): 6 to 10 s each on 4 vCPUs.", "PBEsol+U search for the lowest filling of the orbitals (10 atoms, 36 k-points, spin-polarised, light settings): 79 s on 4 vCPUs (AMD EPYC).", "Together these used 29 vCPU-minutes."]}}